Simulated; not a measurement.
{"formula": "Cu2F5", "space_group": "C2/c", "property": "lattice thermal conductivity", "of": {"temperature_K": 300}, "method": {"name": "the phonons' Boltzmann equation with three-phonon, four-phonon and isotope scattering but none by spins, and wave-like tunnelling between branches, on forces from r²SCAN", "program": "The DFT code, phono3py 4.13 and FourPhonon 1.3, with our own scripts for the force constants", "known_error": "In our test of r²SCAN near 300 K on 44 crystals that are bonded in three dimensions, it lay typically 13% above single crystals' measured values and 50% above polycrystals', and one in ten was off by a factor of 2. None of those was a metal or a magnet, or held hydrogen."}, "notes": ["The conductivity is a mean over directions, for the perfect lattice as it is at 0 K, whether or not that survives to this temperature.", "The forces are those of the antiferromagnetic state that was calculated, at 0 K. Heat that the spins carry is left out, and so is their scattering of phonons. That scattering would lower the lattice's part, above all where the spins are disordered. In our test at 300 K, MnF₂, MnO and MnTe, and NiO and Fe₂O₃ with a U, came out at 0.7 to 1.4 times their measured conductivities, but Cr₂O₃ at 3.4 times.", "The strongest bonds set the cubic forces' share, which says little of a loosely held atom.", "The carriers' medians are weighted by the heat that each mode carries, and that of the free path needn't be the product of the other two. These medians follow whichever modes still carry the heat, so more scattering can raise them.", "The carriers' speed along a direction is only its part that way, and the figures that name no direction are of the mean.", "Branches are counted from the lowest at each wavevector.", "The phonons' mesh has 594 wavevectors, and a listed mode's share of the heat is that of all its equivalent wavevectors together. The modes nearest Γ also stand for the longer waves that the mesh misses, so their shares, and those of the lowest frequencies, depend on the mesh.", "Tunnelling between branches is in the conductivity, and is left out of the shares of the heat and of the medians.", "An element's sites are numbered in the order in which the structure lists them.", "The heat capacity and the diffusivity too are the vibrations' alone.", "Wavevectors q are in the reciprocal axes of the conventional cell.", "The remaining notes are on the crystal's structure and ground state.", "r²SCAN can choose the wrong magnetic order, or give one to a crystal that really has none."], "caution": "Some of these results are doubtful; see the notes after them.", "values": {"conductivity_W_per_m_K": 5.1, "conductivity_by_axis_W_per_m_K": {"a": 3.6, "b": 5.0, "c": 7.0}, "principal_conductivities_W_per_m_K": [3.4, 5.0, 7.0], "isotopically_pure_conductivity_W_per_m_K": 5.1, "conductivity_in_100_nm_grains_W_per_m_K": 4.0, "conductivity_by_axis_within_one_100_nm_grain_W_per_m_K": {"a": 2.7, "b": 4.0, "c": 5.5}, "frequency_below_which_heat_is_carried_in_100_nm_grains_cm-1": {"50%": 78, "90%": 226}, "percent_of_heat_by_the_lowest_three_branches_in_100_nm_grains": 66, "lattice_thermal_diffusivity_mm2_per_s": 1.6, "isochoric_heat_capacity_MJ_per_m3_K": 3.16, "heat_carriers": {"median_free_path_nm": 19, "median_speed_km_per_s": 2.7, "median_lifetime_ps": 6.3, "percent_of_heat_capacity_that_carries_half_the_heat": 1.3}, "heat_carriers_along_the_best_direction": {"median_speed_km_per_s": 2.4, "median_lifetime_ps": 6.0, "percent_of_heat_capacity_that_carries_half_the_heat": 0.89}, "heat_carriers_along_the_worst_direction": {"median_speed_km_per_s": 1.7, "median_lifetime_ps": 8.3, "percent_of_heat_capacity_that_carries_half_the_heat": 0.44}, "frequency_below_which_heat_is_carried_cm-1": {"50%": 64, "90%": 195}, "percent_of_heat_by_frequency_cm-1": {"0 to 50": 33, "50 to 100": 39, "100 to 150": 13, "150 to 200": 5, "200 to 250": 3, "250 to 300": 2, "over 300": 5}, "percent_of_heat_by_branch": {"1": 27, "2": 27, "3": 19, "4": 5, "5": 3, "6": 2, "7 to 42": 16}, "modes_that_carry_the_most_heat": [{"branch": 3, "at": "q = (0, 0, 1/9)", "equivalent_wavevectors": 2, "frequency_cm-1": 38, "speed_km_per_s": 5.3, "lifetime_ps": 28, "percent_of_heat": 2.6}, {"branch": 3, "at": "q = (0, 1/11, 0)", "equivalent_wavevectors": 2, "frequency_cm-1": 30, "speed_km_per_s": 4.6, "lifetime_ps": 36, "percent_of_heat": 2.2}, {"branch": 2, "at": "q = (1/3, 0, 0)", "equivalent_wavevectors": 2, "frequency_cm-1": 20, "speed_km_per_s": 2.3, "lifetime_ps": 93, "percent_of_heat": 2.0}, {"branch": 2, "at": "q = (0, 1/11, 1/9)", "equivalent_wavevectors": 4, "frequency_cm-1": 25, "speed_km_per_s": 2.8, "lifetime_ps": 46, "percent_of_heat": 2.0}, {"branch": 3, "at": "q = (1/3, 0, −1/9)", "equivalent_wavevectors": 2, "frequency_cm-1": 51, "speed_km_per_s": 5.0, "lifetime_ps": 17, "percent_of_heat": 1.6}, {"branch": 1, "at": "q = (1/3, 1/11, −1/9)", "equivalent_wavevectors": 4, "frequency_cm-1": 30, "speed_km_per_s": 2.8, "lifetime_ps": 31, "percent_of_heat": 1.5}, {"branch": 1, "at": "q = (0, 0, 1/9)", "equivalent_wavevectors": 2, "frequency_cm-1": 17, "speed_km_per_s": 2.5, "lifetime_ps": 66, "percent_of_heat": 1.5}, {"branch": 2, "at": "q = (1/3, 1/11, 0)", "equivalent_wavevectors": 4, "frequency_cm-1": 33, "speed_km_per_s": 3.5, "lifetime_ps": 18, "percent_of_heat": 1.5}], "heat_capacity_weighted_anharmonic_linewidth_percent_of_frequency": 2.8, "cubic_forces_at_classical_thermal_displacements_percent_of_harmonic": 22, "four_phonon_percent_of_heat_carrying_phonons_scattering": 9, "tunnelling_percent_of_conductivity": 9}, "structure": {"cell": {"a": 12.919, "b": 4.704, "c": 5.239, "beta": 103.03}, "sites": [["Cu", "8f", 0.1415, 0.247, 0.2843], ["F", "4e", 0, 0.1116, 0.25], ["F", "8f", 0.1089, 0.4272, 0.9606], ["F", "8f", 0.1974, 0.0714, 0.6209]], "relaxed_in": "r²SCAN", "starting_structure": "a calculated one from the Open Quantum Materials Database"}, "ground_state": {"method": "r²SCAN", "program": "dft", "energy_above_hull_meV_per_atom": 6, "magnetic_order": "antiferromagnetic"}, "notes_on_the_results": {"notes": ["The force constants were fitted to the forces in 100 randomly displaced supercells, without the long-range forces of Born charges, which couldn't be calculated.", "The direction of the lowest principal value lies 3° from the normal to b and c.", "The conductivity would be 9% higher without four-phonon scattering, and 1% lower in the relaxation-time approximation.", "Our own correction for the longest sound waves, which phono3py's mesh samples poorly, gives 11% of the conductivity.", "The grains' walls are taken to scatter every phonon. The conductivity in grains includes 0.48 W/(m K) of tunnelling, which was calculated again with the walls' scattering added to the modes' widths. The values by axis within one grain include tunnelling.", "Tunnelling isn't calculated again for the mean values without four-phonon scattering and with one isotope of each element, but is held at 0.47 W/(m K).", "By the fitted force constants, the lowest optical mode at Γ is 80 cm⁻¹, with 65% of its kinetic energy on Cu and 35% on F (13% on F2 and 11% on F1); and the lowest mode of the waves that double the cell, at the zone-boundary point q = (1, 0, 0), is 48 cm⁻¹, moving the atoms mostly along c, with 62% of its kinetic energy on Cu and 38% on F (19% on F2 and 18% on F3). A mode can be low because its atoms are heavy, so these shares needn't show which atom is held most loosely.", "A separate calculation of its harmonic spectrum, by frozen waves, found no imaginary mode at its own wavevectors.", "The remaining notes are on the crystal's structure and ground state.", "Without a U, the gap in r²SCAN of a compound with moments on an open d shell can be several times too narrow."]}, "run_times": {"this_property": ["Drawing of randomly displaced supercells: 2 s on 4 vCPUs (AMD EPYC).", "r²SCAN single point, 104 runs (spin-polarised): from 40 s (42 atoms, 48 k-points) to 2.5 min (70 atoms, 60 k-points) on 16 vCPUs (AMD EPYC), summing to 2.1 h.", "PBEsol+U single point, 4 runs (14 atoms, spin-polarised): from 11 s (36 k-points, light settings) to 16 s (60 k-points) on 4 vCPUs (AMD EPYC), summing to 53 s.", "PBEsol+U single point, 2 runs (14 atoms, spin-polarised): 19 s (288 k-points) and 28 s (270 k-points) on 16 vCPUs (AMD EPYC).", "PBEsol+U search for the lowest filling of the orbitals, 2 runs (14 atoms, 16 k-points, spin-polarised, light settings): 10 to 40 s each on 4 vCPUs (AMD EPYC).", "PBEsol+U relaxation (14 atoms, 120 k-points, spin-polarised, 6 steps): 21 s on 16 vCPUs (AMD EPYC).", "PBEsol+U single point with band energies, 3 runs (14 atoms, 270 k-points, spin-polarised): from 18 s (bands at 22 k-points) to 34 s (bands at 218 k-points) on 16 vCPUs (AMD EPYC), summing to 73 s.", "phono3py and FourPhonon, phonon Boltzmann transport with three-phonon scattering and randomly sampled four-phonon processes, after a fit of force constants to given forces (14 atoms, 594 three-phonon q-points): 6.2 min on 16 vCPUs (AMD EPYC).", "Together these used 35 vCPU-hours."]}}